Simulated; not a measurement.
{"formula": "In(SH)Se", "space_group": "Cmc2_1", "property": "refractive index and optical absorption", "method": {"name": "r²SCAN+rVV10 by independent particles, moved to HSE06's gap, without excitons, local fields, phonons or spin–orbit coupling", "program": "dft", "known_error": "In our tests on 54 crystals with direct gaps over 1.2 eV, it missed the refractive index measured below the gap by 3% on average, while Abbe numbers were about a quarter too high, and absorption near the edge was often only half the measured."}, "notes": ["Local fields would lower the index and the absorption most for light polarised perpendicular to its layers. In our tests on four layered semiconductors, that index less the one within the layers was 0.2 to 0.6 too high, so a large birefringence may be half the real one, and a small one many times too small or of the wrong sign.", "The onsets share the error of HSE06's gap. In our tests on 150 semiconductors to which it gave 1 to 4 eV, HSE06 missed the measured gap by 0.3 eV on average, and was up to about 1 eV too narrow in ionic ones.", "The remaining notes are on the crystal's structure and ground state.", "The gap in r²SCAN+rVV10 is typically 20 to 30% too narrow, by our tests."], "caution": "The crystal's structure or ground state is in some doubt; see the notes after the results.", "values": {"refractive_index_at_long_wavelengths": 2.47, "electronic_permittivity": 6.09, "refractive_index_at_589_nm": 2.66, "refractive_index_at_589_nm_by_polarisation": {"along a": 2.77, "along b": 2.59, "along c": 2.63}, "birefringence_at_long_wavelengths": 0.103, "birefringence_at_589_nm": 0.182, "abbe_number": null, "onset_of_direct_absorption_at_1_per_μm_eV": 2.47, "onset_above_band_gap_eV": 0.29, "onset_of_direct_absorption_at_10_per_μm_eV": 3.22, "direct_absorption_at_589_nm_per_μm": 0, "efficiency_of_an_ideal_solar_cell_0.5_μm_thick_by_direct_absorption_percent": 12.6}, "structure": {"cell": {"a": 3.782, "b": 14.388, "c": 6.194}, "sites": [["In", "4a", 0, 0.1928, 0], ["H", "4a", 0, 0.4762, 0.413], ["Se", "4a", 0, 0.177, 0.5769], ["S", "4a", 0, 0.4264, 0.5995]], "relaxed_in": "r²SCAN+rVV10", "starting_structure": "a calculated one, made by putting other elements into a structure from the Materials Project or the Crystallography Open Database and relaxing it with the learned potential PET-OMat"}, "ground_state": {"method": "r²SCAN+rVV10", "program": "dft", "energy_above_hull_meV_per_atom": 4, "magnetic_order": "none"}, "notes_on_the_results": {"notes": ["Every transition is moved up by 0.41 eV, which makes the least direct gap 2.23 eV, as in HSE06. The band gap in HSE06 is 2.18 eV, and without phonons nothing is absorbed between the two.", "The transition across r²SCAN+rVV10's least direct gap, at Γ, is allowed: its Kane energy 2|p|²/m is 1.57 eV, as a mean over polarisations (4.7 along a, 0.00 along b and 0.00 along c).", "Some polarisation reaches 1 per μm at 2.26 eV, and at 2.99 eV all of them do, a spread of 0.73 eV. By axis, it is first reached at 2.26 eV along a, 2.94 eV along b and 2.99 eV along c.", "Up to 9 eV, the mean ε₂, smoothed by 0.1 eV, has peaks of 10 at 4.6 eV, 10 at 5.7 eV and 8.0 at 7.6 eV.", "The mean index rises by 0.1825 from 656 to 486 nm, for an Abbe number of 9.1, which doesn't count, since the crystal absorbs at or near those wavelengths.", "Sunlight (AM1.5G) offers 11.0 mA/cm² above the band gap of 2.18 eV, of which a film 500 nm thick on a mirror, with no reflection at its front, absorbs 7.4. With only the radiative loss of a perfect absorber with that gap, a film's efficiency would be 12.6%.", "The remaining notes are on the crystal's structure and ground state.", "The crystal's relaxation moved far from the starting structure."]}, "run_times": {"this_property": ["HSE06 single point with band energies (8 atoms, 48 k-points, bands at 3 k-points): 13 s on 16 vCPUs (AMD EPYC).", "r²SCAN+rVV10 single point with independent-particle optics (8 atoms, 135 k-points, 69 bands, k·p interpolation between the k-points): 31 s on 4 vCPUs (AMD EPYC).", "r²SCAN+rVV10 single point with independent-particle optics (8 atoms, 135 k-points, 1 k-point for the optics, 14 empty bands): 21 s on 4 vCPUs (AMD EPYC).", "Together these used 6.9 vCPU-minutes."]}}